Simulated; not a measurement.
{"formula": "Cr2SnTeO8", "space_group": "Cmmm", "property": "altermagnetism and spin splitting", "method": {"name": "r²SCAN+U (U = 1 eV on Cr)", "program": "our DFT code", "known_error": "Its classing of a given order agreed with a second analysis for all 137 antiferromagnets in our tests, so it is as sure as the calculated order and structure."}, "notes": ["These values belong to the calculated collinear order, which may well not be the real one, and another order would have others.", "The values leave out spin–orbit coupling.", "The remaining notes are on the crystal's structure and ground state.", "In our tests on oxides, the gap in r²SCAN with a U missed measured ones by 0.5 eV on average, and was about as often too wide as too narrow.", "r²SCAN+U can choose the wrong magnetic order, or give one to a crystal that really has none."], "values": {"is_altermagnet": false, "largest_spin_moment_within_a_sphere_μB": 2.42}, "structure": {"cell": {"a": 6.409, "b": 6.563, "c": 6.199}, "sites": [["Cr", "4k", 0, 0, 0.2492], ["Sn", "2b", 0.5, 0, 0], ["Te", "2c", 0.5, 0, 0.5], ["O", "4g", 0.1885, 0, 0], ["O", "4h", 0.2008, 0, 0.5], ["O", "8n", 0, 0.3051, 0.2651]], "relaxed_in": "r²SCAN+U (U = 1 eV on Cr)", "starting_structure": "a calculated one from the Alexandria database"}, "ground_state": {"method": "r²SCAN+U", "program": "our DFT code", "energy_above_hull_meV_per_atom": 44, "magnetic_order": "antiferromagnetic"}, "repeats": [{"of": "an analysis of altermagnetism", "report": ["VASP calculated it again in r²SCAN+U, from its magnetic order and with no atom moved. The largest moment in an atom's sphere is 2.42 μB, where it was 2.42.", "Spin symmetry: it isn't an altermagnet, since a translation takes one spin's atoms to the other's, which makes the two spins' bands the same at every k-point. None of the orders that the ground state searched is one.", "VASP made no search of its own for magnetic orders."], "run_times": {"this_calculation": ["Our DFT code, r²SCAN+U single point (24 atoms, 32 k-points, spin-polarised): 14 s on 4 vCPUs (AMD EPYC).", "Our DFT code, r²SCAN+U single point (24 atoms, 144 k-points, spin-polarised): 17 s on 16 vCPUs (AMD EPYC)."]}}], "notes_on_the_results": {"notes": ["In the calculated order, spins are parallel out to 3.09 Å, and opposed in all of the Cr–Cr pairs at 3.11 Å. The real crystal's pattern can be another.", "It isn't an altermagnet, since a translation takes one spin's atoms to the other's, which makes the two spins' bands the same at every k-point. None of the orders that were searched is one."]}}